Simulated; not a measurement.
{"formula": "MgZrGe", "space_group": "Pnma", "property": "Bader charges", "method": {"name": "r²SCAN, with Bader's analysis of the density", "program": "our DFT code", "known_error": "In our tests on over 100 crystals, our DFT code's and VASP's mean charges of an element differed by 0.01 e in the median, and by about 0.3 e at most, in perchlorates, where our DFT code's match a calculation with all the electrons."}, "notes": ["A Bader charge is not an oxidation state: in a salt it's usually smaller, and in an alloy it also counts how the atoms share the space.", "Our own script averages the atoms' charges, and gives any maximum of the density on a bond between two like atoms of a non-metal or metalloid to those atoms.", "Electrons between the atoms, as in an electride, count as an atom's unless the density has a maximum there."], "structure": {"cell": {"a": 6.899, "b": 3.934, "c": 8.377}, "sites": [["Mg", "4c", 0.1449, 0.25, 0.0599], ["Zr", "4c", 0.0324, 0.25, 0.6636], ["Ge", "4c", 0.2594, 0.25, 0.36]], "relaxed_in": "r²SCAN", "starting_structure": "a calculated one from the Alexandria database"}, "values": {"mean_charges_e": {"Mg": 1.54, "Zr": 1.08, "Ge": -2.62}, "mean_basin_volumes_Å3": {"Mg": 5.9, "Zr": 18.5, "Ge": 32.4}}, "ground_state": {"method": "r²SCAN", "program": "our DFT code", "energy_above_hull_meV_per_atom": 59, "magnetic_order": "none"}, "run_times": {"this_property": ["Our DFT code, r²SCAN single point with Bader charges (12 atoms, 360 k-points): 50 s on 4 vCPUs (Intel Xeon)."]}}